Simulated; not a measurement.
{"formula": "ZrCoSb", "space_group": "F-43m", "property": "sound speeds, the Debye temperature, and rough estimates of the thermal conductivity", "method": {"name": "Christoffel's equation for sound, starting from the crystal as relaxed in revPBE", "program": "dft", "run_in": "revPBE", "by_quantity": ["Debye temperature, longitudinal speed of sound, transverse speed of sound: revPBE, from the elastic constants"], "in_general": "The elastic constants, from strained cells in the ground state's own method, give the speeds and the Debye temperature. Cahill's model gives the conductivity of a glass, and Slack's formula a rough one for the crystal, with no scattering calculated and the anharmonicity guessed from Poisson's ratio. In our test on 51 measured crystals, with r²SCAN's elastic constants, Slack's was typically off by a factor of 2.6, either way. The ground state's own program gives the stresses. Our own scripts fit the elastic constants to them, and apply the published formulas."}, "structure": {"cell": {"a": 6.128}, "sites": [["Zr", "4a", 0, 0, 0], ["Co", "4c", 0.25, 0.25, 0.25], ["Sb", "4b", 0.5, 0.5, 0.5]], "relaxed_in": "revPBE", "starting_structure": "a calculated one from the Open Quantum Materials Database"}, "values": {"longitudinal_sound_speed_of_a_polycrystal_in_km/s": 5.42, "shear_sound_speed_of_a_polycrystal_in_km/s": 3.11, "Debye_mean_of_the_sound_speeds_in_km/s": 3.44, "highest_sound_speed_in_any_direction_in_km/s": 5.71, "lowest_sound_speed_in_any_direction_in_km/s": 2.89, "acoustic_impedance_of_a_polycrystal_in_MRayl": 42.6, "Debye_temperature_from_the_elastic_constants_in_K": 383, "least_lattice_thermal_conductivity_at_300_K_by_Cahill's_model_in_W/(m_K)": 0.82, "lattice_thermal_conductivity_at_300_K_by_Slack's_formula_in_W/(m_K)": 30.0}, "notes_on_the_results": {"notes": ["Sound, from the elastic constants by the DFT code's revPBE: in a polycrystal 5.42 km/s lengthwise and 3.11 in shear, from a bulk modulus of 130 GPa, a shear modulus of 75.9 GPa and a density of 7.85 g/cm³. Its acoustic impedance is 42.6 MRayl.", "The three waves' speeds in km/s are 5.71, 2.89 and 2.89 along a. Over all directions they range from 2.89 to 5.71.", "Debye temperature: 383 K, from a mean speed of 3.44 km/s, which is over the single crystal's directions and weights the slowest waves most.", "Cahill's model gives 0.82 W/(m K) at 300 K for the conductivity that its lattice would have as a glass, which is roughly the least that it could have.", "Slack's formula gives 30 W/(m K) at 300 K, for 3 atoms in the primitive cell and a Grüneisen parameter of 1.52, which is only guessed from Poisson's ratio, 0.26. No scattering of phonons was calculated."]}, "run_times": {"this_calculation": ["revPBE relaxation in a fixed cell for the elastic constants, 2 runs (3 atoms, 7×7×7 k-mesh, 3 steps): 5 to 8 s each on 4 vCPUs."]}}